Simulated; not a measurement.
{"formula": "HfAuAl", "space_group": "F-43m", "property": "dielectric response", "method": {"name": "r²SCAN perturbation theory, at 0 K", "program": "dft"}, "notes": ["In our tests on crystals that have gaps under 1.5 eV and no Pb or Bi, the electronic permittivity was up to 40% off.", "The indices and the reflectance, at normal incidence, hold well below the gap and above the vibrations, and the polarisability is by Clausius and Mossotti's relation.", "The listed frequencies are harmonic, at Γ and transverse, with each degenerate set given once. Stability away from Γ wasn't calculated.", "The static permittivity is for a cell that keeps its shape, so it leaves out any part from a piezoelectric strain.", "The values leave out spin–orbit coupling.", "The remaining notes are on the crystal's structure and ground state.", "In an intermetallic compound, boride, carbide or silicide of a transition metal, the gap in r²SCAN can be too wide as well as too narrow."], "caution": "Some of these results are doubtful; see the notes after them.", "values": {"static_permittivity": 20.9, "electronic_permittivity": 17.7, "ionic_permittivity": 3.26, "refractive_index": 4.2, "principal_refractive_indices": [4.205, 4.205, 4.205], "birefringence": 0.0, "reflectance_below_the_gap": 0.379, "electronic_polarisability_Å3_per_formula_unit": 12.3, "static_permittivity_tensor": [[20.9, 0, 0], [0, 20.9, 0], [0, 0, 20.9]], "electronic_permittivity_tensor": [[17.7, 0, 0], [0, 17.7, 0], [0, 0, 17.7]], "born_charges_e": [{"site": "Hf", "mean": 2.59}, {"site": "Au", "mean": -3.49}, {"site": "Al", "mean": 0.9}], "infrared_active_frequencies_cm-1": [163, 259], "permittivity_that_each_adds": [2.84, 0.43], "other_optical_frequencies_cm-1": [], "highest_polar_longitudinal_frequency_cm-1": 262}, "structure": {"cell": {"a": 6.25}, "sites": [["Hf", "4a", 0, 0, 0], ["Au", "4c", 0.25, 0.25, 0.25], ["Al", "4b", 0.5, 0.5, 0.5]], "relaxed_in": "r²SCAN", "starting_structure": "a calculated one from the Alexandria database"}, "ground_state": {"method": "r²SCAN", "program": "dft", "energy_above_hull_meV_per_atom": 26, "magnetic_order": "none"}, "notes_on_the_results": {"notes": ["The k-mesh may be coarse for the vibrations. It wasn't refined further, since a small error in their forces would change the static permittivity by under 4%.", "The least direct gap is only 0.99 eV in r²SCAN, whose gaps are usually too narrow, so the electronic permittivity and the figures that grow with it may be too large. In our tests r²SCAN's ε∞ was 7% above measurement in GaAs, but 29% in Cu₂O, whose band edge has d states.", "Of the 3.26 that the ions add to the mean permittivity, 2.84 comes from the vibration at 163 cm⁻¹ (kinetic energy 53% Hf and 47% Au) and 0.43 from that at 259 cm⁻¹ (93% Al). The polar vibrations' mean frequency, weighted by what each adds and taken over inverse squares, is 170 cm⁻¹.", "The lowest optical vibration's kinetic energy is 53% Hf and 47% Au, and the highest one's 93% Al.", "The remaining notes are on the crystal's structure and ground state.", "The crystal lies 26 meV per atom above another structure of this formula, one from our own calculations in space group P-62m."], "on_the_method": {"known_error": "In our tests against measurements, in r²SCAN, electronic permittivities over 5, in transition metals' compounds, were typically 16% too high (12 crystals), and static ones from 20 to 40 were 16% off (20, mostly measured at room temperature)."}}, "run_times": {"this_property": ["r²SCAN DFPT Γ-point phonons, permittivity and Born charges with their ground state (3 atoms, 7×7×7 k-mesh, 10×10×10 k-mesh for the density and further k-points of its own for the field's response): 32 s on 4 vCPUs (Intel Xeon)."]}}